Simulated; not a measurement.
{"formula": "Sc6IrCu2", "space_group": "Immm", "property": "plasma frequency and Fermi velocity", "method": {"name": "r²SCAN", "program": "The DFT code and BoltzTraP2 26.3.1", "known_error": "In our tests on 28 metals, its plasma frequencies missed the measured ones by 13% in the median and were mostly too high, most of all in the magnets Fe and FeSn, at 1.7 and 2.6 times the measured."}, "notes": ["BoltzTraP2 interpolated the bands from 729 irreducible k-points. The sums over the Fermi surface are at 300 K, without spin–orbit coupling. The plasma frequency is Drude's, unscreened. All electrons are taken to have one mean free path λ, which isn't calculated. Correlations that make electrons heavier are left out."], "values": {"plasma_frequency_eV": 1.73, "rms_fermi_velocity_1e5_m_per_s": 1.78, "resistivity_times_mean_free_path_1e-16_ohm_m2": 32.5, "lowest_plasma_frequency_eV": 1.42, "highest_plasma_frequency_eV": 1.9, "resistivity_times_mean_free_path_along_best_axis_1e-16_ohm_m2": 28.7, "resistivity_times_mean_free_path_along_worst_axis_1e-16_ohm_m2": 42.3}, "structure": {"cell": {"a": 8.808, "b": 8.756, "c": 9.07}, "sites": [["Sc", "8l", 0, 0.3284, 0.2807], ["Sc", "8m", 0.179, 0, 0.2603], ["Sc", "8n", 0.1907, 0.2549, 0], ["Ir", "2a", 0, 0, 0], ["Ir", "2d", 0.5, 0, 0.5], ["Cu", "4e", 0.3588, 0, 0], ["Cu", "4h", 0, 0.1295, 0.5]], "relaxed_in": "r²SCAN", "starting_structure": "a calculated one from the Alexandria database"}, "ground_state": {"method": "r²SCAN", "program": "dft", "energy_above_hull_meV_per_atom": 47, "magnetic_order": "none"}, "notes_on_the_results": {"notes": ["The plasma frequency is 1.90 eV along b, 1.84 along c and 1.42 along a, with a root mean square of 1.73. On their own k-mesh, these sums have 0.71 states per eV and atom at the Fermi level.", "The resistivity times λ is 28.7 × 10⁻¹⁶ Ω m² along c, 29.6 along b and 42.3 along a, with a harmonic mean of 32.5."]}, "run_times": {"this_property": ["r²SCAN single point with band energies, 7 runs (18 atoms, 5×5×5 k-mesh): from 10 s (bands at 46 k-points) to 99 s (bands at 729 k-points) on 16 vCPUs, summing to 3.6 min.", "BoltzTraP2, band interpolation and Boltzmann transport, 4 runs (18 atoms, 10 bands): from 3 s (46 irreducible k-points) to 7 s (729 irreducible k-points) on 4 vCPUs (AMD EPYC), summing to 17 s.", "Together these used 60 vCPU-minutes."]}}